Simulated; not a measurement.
{"formula": "Nb5Pt4Cu", "space_group": "P4/mmm", "property": "optical response and colour of a metal", "method": {"name": "r²SCAN", "program": "dft", "known_error": "In our tests on 21 metals, its reflectance near 633 nm missed the measured one by 4 percentage points in the median, but by 19 to 28 in copper, TiN and AuAl₂, and in an earlier test by 38 in VN."}, "notes": ["The spectrum is that of independent particles, without local fields or spin–orbit coupling. The free electrons' damping isn't calculated, but taken as 0.1 eV. The transitions between bands are smeared by 0.1 eV, and their lifetimes, which would smooth peaks and dips, are left out.", "A reflectance is a flat surface's at normal incidence, and the colour is that of its mirror reflection in daylight. They and ε are means over polarisations. The film is free-standing and has that mean ε, and the sunlight is AM1.5G. The sphere is far smaller than the wavelength, and a value for a range is a mean over photon energy.", "The lowest plasmon is taken as the first energy at which ε₁ rises through zero with an ε₂ under 2, or under 5 if that zero is sharp. The strongest peak of energy loss can lie far higher. Over 8 eV ε₁ often grazes zero, so the plasmon can be many eV wide, and another zero could have counted. Its energy hasn't been tested against measurement."], "structure": {"cell": {"a": 2.797, "c": 20.323}, "sites": [["Nb", "1a", 0, 0, 0], ["Nb", "2g", 0, 0, 0.2029], ["Nb", "2g", 0, 0, 0.4057], ["Pt", "2h", 0.5, 0.5, 0.1014], ["Pt", "2h", 0.5, 0.5, 0.3034], ["Cu", "1d", 0.5, 0.5, 0.5]], "relaxed_in": "r²SCAN", "starting_structure": "a calculated one from the Alexandria database"}, "values": {"unscreened_plasma_energy_of_free_electrons_eV": 5.91, "least_unscreened_plasma_energy_over_polarisations_eV": 4.34, "polarisation_of_plasmon_and_onset": "across c", "lowest_plasmon_eV": 13.78, "interband_onset_eV": null, "reflectance_percent": {"450 nm": 55, "550 nm": 61, "633 nm": 63, "650 nm": 64}, "permittivity_at_633_nm": {"ε1": -8.0, "ε2": 30}, "interband_ε2": {"0.5 eV": 60, "0.75 eV": 42, "1 eV": 35, "1.25 eV": 37, "1.5 eV": 36, "2 eV": 29, "3 eV": 17, "5 eV": 12}, "plasmonic_quality_−ε1/ε2_at_633_nm": 0.27, "colour_CIELAB": {"L*": 82, "a*": 0, "b*": 6, "C*": 6}, "sunlight_absorbed_by_an_opaque_piece_percent": 35, "daylight_through_a_10_nm_film_percent": 17, "width_of_hyperbolic_range_eV": 0.0, "absorption_of_a_small_sphere_in_water_um2_per_um3": {"400 to 700 nm": 13, "700 to 1350 nm": 4.1}, "mean_interband_ε2_from_800_to_2500_nm": 40}, "ground_state": {"method": "r²SCAN", "program": "dft", "energy_above_hull_meV_per_atom": 44, "magnetic_order": "none"}, "notes_on_the_results": {"notes": ["The free electrons' plasma energy is 5.91 eV (6.5 across c and 4.3 along c). The plasmon is given for light polarised across c, where the crystal conducts best. With the transitions between bands, the lowest plasmon lies at 13.78 eV, where that polarisation's ε₁ rises through zero and ε₂, with the free electrons' part, is 1.6.", "For light polarised across c, the ε₂ of the transitions between bands is already over 1 at 0.3 eV, the lowest energy that is looked at, so no onset is given. A clear window, in which it stays under 1 just above the plasmon, is looked for only where the plasmon lies under 5 eV.", "At 633 nm, by axis, ε is −12 + 36i across c and −0.87 + 18i along c. Depending on the polarisation, it reflects 69% across c and 53% along c, a contrast of 16 points.", "The absorption of a small sphere of it in water has no strong, clear peak between 0.5 and 5 eV, but rises to 41 μm² per μm³ by 5 eV. The sphere's plasmon needs ε₁ near −3.5 and a small ε₂.", "From 2.26 eV to 5.23 eV, ε₁ is negative for one polarisation and positive for another, and that is the widest of several such stretches. But to count as hyperbolic it has to be larger in size than ε₂ in both, and no such range is 0.05 eV wide. Within that stretch it comes nearest at 4.20 eV, where ε is −5.7 + 14i across c and 4.0 + 11i along c."]}, "run_times": {"this_property": ["r²SCAN single point with independent-particle optics (10 atoms, 484 k-points, 242-point k-mesh for the optics, 175 bands, k·p interpolation between the k-points): 2.3 min on 4 vCPUs (AMD EPYC)."]}}